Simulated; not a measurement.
{"formula": "YScAgGa", "space_group": "F-43m", "property": "orbital make-up of the electronic states", "method": {"name": "r²SCAN, with Löwdin's projections of the states", "program": "our DFT code", "known_error": "In our tests on 61 crystals, our DFT code and VASP agreed within 0.05 eV on a centre and 1 point on a share nine times in ten, but another choice of orbitals often changes a share by 10 to 60% of itself, and typically moves a centre by 0.1 eV, or by 0.3 for an early metal's d and 0.7 for a metal's p."}, "notes": ["Our DFT code projects the states on free atoms' orbitals, made orthogonal by Löwdin's method, and our own script averages over energy, so counts and shares are approximate.", "A shell's centre is the mean energy of the middle 80% of its filled states, over all its element's atoms, and its marks are the means around their 10% and 90% points. Its count includes its share of the bonds, so a formally empty shell has one too.", "Energies are from the Fermi level, and states are counted down to −12 eV, or −17 for Y 4d, Sc 3d, Ga 4s and Ga 4p. A shell may have gaps between its marks, so its centre is a mean and needn't be a level. Weight in a distant band can pull a mark far out, and the centre too.", "Densities of states are of both spins, and are converged to about 5%, except beside narrow peaks and in dips. Those at the Fermi level are averaged over about 0.1 eV, so beside a steep edge they take in its tail.", "The rest of the states lies in shells that aren't named, such as most elements' outer s, or in no orbital, as between the atoms. Most metals' empty p shells aren't projected on, so their neighbours' counts and shares take in part of that weight.", "The d shells of Y and Sc are wide enough to take in part of the neighbours' states, so their weight in the filled states and at the Fermi level can be too high."], "structure": {"cell": {"a": 7.001}, "sites": [["Y", "4a", 0, 0, 0], ["Sc", "4b", 0.5, 0.5, 0.5], ["Ag", "4c", 0.25, 0.25, 0.25], ["Ga", "4d", 0.75, 0.75, 0.75]], "relaxed_in": "r²SCAN", "starting_structure": "a calculated one from the Alexandria database"}, "values": {"filled_shells": {"Y 4d": {"electrons_per_atom": 2.2, "centre_eV": -2.27, "lower_mark_eV": -5.9, "upper_mark_eV": -0.4}, "Sc 3d": {"electrons_per_atom": 1.7, "centre_eV": -1.73, "lower_mark_eV": -5.1, "upper_mark_eV": -0.3}, "Ag 4d": {"electrons_per_atom": 9.7, "centre_eV": -5.37, "lower_mark_eV": -5.6, "upper_mark_eV": -4.9}, "Ga 4s": {"electrons_per_atom": 1.3, "centre_eV": -6.41, "lower_mark_eV": -7.4, "upper_mark_eV": -3.6}, "Ga 4p": {"electrons_per_atom": 2.8, "centre_eV": -1.96, "lower_mark_eV": -4.5, "upper_mark_eV": -0.6}}, "states_at_the_fermi_level_per_eV_per_atom": 0.58, "mean_states_per_eV_per_atom_in_ranges_from_the_fermi_level": {"−1.5 to 0 eV": 0.59, "−0.3 to 0 eV": 0.36, "0 to 0.3 eV": 1.02, "0 to 1.5 eV": 1.0}, "shares_at_the_fermi_level_percent": {"Sc 3d": 46, "Y 4d": 35, "Ga 4p": 5, "Ag 4d": 3, "Ga 4s": 1, "the rest": 10}, "states_at_the_fermi_level_per_eV_per_atom_of_its_element": {"Y 4d": 0.81, "Sc 3d": 1.07, "Ag 4d": 0.067, "Ga 4s": 0.015, "Ga 4p": 0.11}}, "ground_state": {"method": "r²SCAN", "program": "our DFT code", "energy_above_hull_meV_per_atom": 50, "magnetic_order": "none"}, "notes_on_the_results": {"notes": ["Within 1.5 eV of the Fermi level the density of states, per eV and atom and averaged over about 0.1 eV, is highest (1.69) at the upper end of that range. Within 1.5 eV of the Fermi level it is lowest (0.30) at −0.20 eV."]}, "run_times": {"this_property": ["Our DFT code, r²SCAN single point with density of states (4 atoms, 9×9×9 k-mesh, 16×16×16 k-mesh for the density of states): 15 s on 4 vCPUs (AMD EPYC)."]}}